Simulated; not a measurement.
{"formula": "InTi3Se6", "space_group": "P-3m1", "property": "orbital make-up of the electronic states", "method": {"name": "r²SCAN+rVV10, with Löwdin's projections of the states", "program": "our DFT code", "known_error": "In our tests on 61 crystals, our DFT code and VASP agreed within 0.05 eV on a centre and 1 point on a share nine times in ten, but another choice of orbitals often changes a share by 10 to 60% of itself, and typically moves a centre by 0.1 eV, or by 0.3 for an early metal's d and 0.7 for a metal's p."}, "notes": ["Our DFT code projects the states on free atoms' orbitals, made orthogonal by Löwdin's method, and our own script averages over energy, so counts and shares are approximate.", "A shell's centre is the mean energy of the middle 80% of its filled states, over all its element's atoms, and its marks are the means around their 10% and 90% points. Its count includes its share of the bonds, so a formally empty shell has one too.", "Energies are from the Fermi level, and states are counted down to −17 eV. A shell may have gaps between its marks, so its centre is a mean and needn't be a level. Weight in a distant band can pull a mark far out, and the centre too.", "Densities of states are of both spins, and are converged to about 5%, except beside narrow peaks and in dips. Those at the Fermi level are averaged over about 0.1 eV, so beside a steep edge they take in its tail.", "The rest of the states lies in shells that aren't named, such as most elements' outer s, or in no orbital, as between the atoms. Most metals' empty p shells aren't projected on, so their neighbours' counts and shares take in part of that weight.", "These states are calculated without spin–orbit coupling, which would split In 5p and Se 4p."], "caution": "The crystal's structure or ground state is in some doubt; see the notes after the results.", "values": {"filled_shells": {"In 5s": {"electrons_per_atom": 1.6, "centre_eV": -4.13, "lower_mark_eV": -7.0, "upper_mark_eV": -1.9}, "In 5p": {"electrons_per_atom": 1.2, "centre_eV": null, "lower_mark_eV": null, "upper_mark_eV": -0.3}, "Ti 3d": {"electrons_per_atom": 2.7, "centre_eV": -3.08, "lower_mark_eV": null, "upper_mark_eV": -1.0}, "Se 4p": {"electrons_per_atom": 4.5, "centre_eV": -3.29, "lower_mark_eV": -5.1, "upper_mark_eV": -1.5}}, "states_at_the_fermi_level_per_eV_per_atom": 0.37, "mean_states_per_eV_per_atom_in_ranges_from_the_fermi_level": {"−1.5 to 0 eV": 0.26, "−0.3 to 0 eV": 0.25, "0 to 0.3 eV": 0.52, "0 to 1.5 eV": 0.98}, "shares_at_the_fermi_level_percent": {"Ti 3d": 67, "Se 4p": 13, "In 5p": 13, "In 5s": 2, "the rest": 4}, "states_at_the_fermi_level_per_eV_per_atom_of_its_element": {"In 5s": 0.084, "In 5p": 0.46, "Ti 3d": 0.82, "Se 4p": 0.082}}, "structure": {"cell": {"a": 3.545, "c": 20.578}, "sites": [["In", "1a", 0, 0, 0], ["Ti", "1b", 0, 0, 0.5], ["Ti", "2c", 0, 0, 0.2065], ["Se", "2d", "1/3", "2/3", 0.1306], ["Se", "2d", "1/3", "2/3", 0.4261], ["Se", "2d", "1/3", "2/3", 0.7207]], "relaxed_in": "r²SCAN+rVV10", "starting_structure": "a calculated one, made by putting other elements into a structure from the Materials Project or the Crystallography Open Database and relaxing it with the learned potential PET-OMat"}, "ground_state": {"method": "r²SCAN+rVV10", "program": "our DFT code", "energy_above_hull_meV_per_atom": 41, "magnetic_order": "none"}, "notes_on_the_results": {"notes": ["Part of In 5p lies far down, among the s bands, which pull its lower mark down to −11.6 eV, and can pull its centre too, which comes out at −4.29 eV, so neither is given as a value.", "Part of Ti 3d lies far down, among the s bands, which pull its lower mark down to −7.3 eV, so that isn't given as a value.", "Within 1.5 eV of the Fermi level the density of states, per eV and atom and averaged over about 0.1 eV, is highest (1.80) at +1.25 eV. Within 1.5 eV of the Fermi level it is lowest (0.18) at −0.30 eV.", "The remaining notes are on the crystal's structure and ground state.", "The crystal's relaxation moved far from the starting structure."]}, "run_times": {"this_property": ["Our DFT code, r²SCAN+rVV10 single point with density of states (10 atoms, 432 k-points, 1,764-point k-mesh for the density of states): 22 s on 16 vCPUs (AMD EPYC)."]}}